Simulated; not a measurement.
{"formula": "Tl2InSbBr6", "space_group": "R3", "property": "spin–orbit splittings at the band edges", "method": {"name": "r²SCAN with spin–orbit coupling", "program": "dft", "known_error": "In our tests on 11 semiconductors with no atom heavier than tellurium, r²SCAN's split-off energies were typically 5% under the measured ones (in Carrier and Wei, arXiv:cond-mat/0403409), while its gaps are usually too narrow, and its spin splittings have had only one test against measurement (Sakano et al., arXiv:1205.3005)."}, "notes": ["The bands, and so the gap, were made self-consistent with spin–orbit coupling, with no atom moved.", "Coordinates of k are in the reciprocal axes of the conventional cell.", "The remaining notes are on the crystal's structure and ground state.", "Without spin–orbit coupling, the gap in r²SCAN+rVV10 of a halide of Tl or Pb is typically about 10% too narrow.", "With spin–orbit coupling a gap in r²SCAN+rVV10 is usually too narrow, so it needn't be nearer the real one than the gap without."], "caution": "The crystal's structure or ground state is in some doubt; see the notes after the results.", "structure": {"cell": {"a": 8.378, "c": 16.872}, "sites": [["Tl", "3a", 0, 0, 0], ["Tl", "3a", 0, 0, 0.4676], ["In", "3a", 0, 0, 0.2454], ["Sb", "3a", 0, 0, 0.7245], ["Br", "9b", -0.01, 0.3923, 0.4716], ["Br", "9b", 0.0876, 0.685, 0.294]], "relaxed_in": "r²SCAN+rVV10", "starting_structure": "a calculated one from the Alexandria database"}, "values": {"r²SCAN_gap_without_the_coupling_eV": 1.98, "r²SCAN_gap_with_the_coupling_eV": 1.76, "valence_top_at": "near k = (0.02, 0.02, 0)", "conduction_bottom_at": "near k = (0.08, 0.08, 0)", "valence_spin_splitting_meV": 20, "valence_spin_splitting_coefficient_α_eV_Å": 0.32, "conduction_spin_splitting_meV": 260, "conduction_spin_splitting_coefficient_α_eV_Å": 1.2}, "ground_state": {"method": "r²SCAN+rVV10", "program": "dft", "energy_above_hull_meV_per_atom": 123, "magnetic_order": "none"}, "notes_on_the_results": {"notes": ["Without the coupling, neither edge is a threefold level that lies clear of the other bands, so no split-off energy is given.", "Spins at the valence edge: the band's two branches lie 20 meV apart. The edge lies 0.031 Å⁻¹ from Γ, where time reversal makes them meet, and 4.1 meV higher than the band there. Near Γ they part by 2αk, with a linear coefficient α of 0.32 eV Å across [0 0 1] and next to nothing along it. The spins circle round the point at right angles to k, in Rashba's pattern. Their component along any one axis makes up at most 50% of their squared length, with each direction of k weighted by its splitting squared. Rashba's pattern makes up 91% of the spins' squared length, with the same weights.", "Spins at the conduction edge: the band's two branches lie 260 meV apart. The edge lies 0.125 Å⁻¹ from Γ, where time reversal makes them meet, and 78 meV lower than the band there. Near Γ they part by 2αk, with a linear coefficient α of 1.22 eV Å across [0 0 1] and next to nothing along it. The spins mix Rashba's pattern with a radial one. Their component along any one axis makes up at most 50% of their squared length, with each direction of k weighted by its splitting squared. Rashba's pattern makes up 62% of the spins' squared length, with the same weights.", "The remaining notes are on the crystal's structure and ground state.", "The crystal's relaxation moved far from the starting structure."]}, "run_times": {"this_property": ["r²SCAN single point, 2 runs (10 atoms): 9 s (3×3×3 k-mesh) and 12 s (5×5×5 k-mesh) on 4 vCPUs (Intel Xeon).", "r²SCAN single point with band energies, 4 runs (10 atoms, 3×3×3 k-mesh): from 23 s (bands at 15 k-points) to 55 s (bands at 47 k-points) on 4 vCPUs (Intel Xeon), summing to 2.4 min.", "r²SCAN+SOC single point with band energies (10 atoms, 3×3×3 k-mesh, with a search for the band edges over many further k-points): 37 s on 16 vCPUs (Intel Xeon).", "Together these used 21 vCPU-minutes."]}}